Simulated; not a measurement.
{"formula": "Rb2ZnSnSe4", "space_group": "I-42m", "property": "electric field gradients and quadrupole couplings", "method": {"name": "r²SCAN+rVV10", "program": "dft", "known_error": "In our tests on 74 crystals, 83 quadrupole couplings of various elements lay typically 10% from the measured ones, and within 25% four times in five, though small ones can be far off."}, "notes": ["The gradients are for atoms at rest. Vzz is the tensor's principal value of largest size. A coupling is the size of eQVzz/h, for the isotope's tabulated quadrupole moment Q (Stone, IAEA, INDC(NDS)-0833, 2021).", "Spin–orbit coupling is left out, which can move the gradients at and beside Sn. In our tests it moved some heavy elements' by next to nothing, and Bi's in Bi₂Se₃ by over half.", "The remaining notes are on the crystal's structure and ground state.", "The gap in r²SCAN+rVV10 is typically 20 to 30% too narrow, by our tests.", "With spin–orbit coupling a gap in r²SCAN+rVV10 is usually too narrow, so it needn't be nearer the real one than the gap without."], "values": {"sites": {"Rb": {"Vzz_1e21_V_per_m2": 5.82, "asymmetry": 0.1, "isotope": "87Rb", "quadrupole_coupling_size_MHz": 18.8, "highest_NQR_line_MHz": 9.41}, "Zn": {"Vzz_1e21_V_per_m2": -1.69, "asymmetry": 0.0, "Vzz_axis": "along c", "isotope": "67Zn", "quadrupole_coupling_size_MHz": 4.98, "highest_NQR_line_MHz": 1.49}, "Sn": {"Vzz_1e21_V_per_m2": -4.13, "asymmetry": 0.0}, "Se": {"Vzz_1e21_V_per_m2": 29.4, "asymmetry": 0.61}}}, "structure": {"cell": {"a": 8.242, "c": 6.748}, "sites": [["Rb", "4c", 0, 0.5, 0], ["Zn", "2a", 0, 0, 0], ["Sn", "2b", 0, 0, 0.5], ["Se", "8i", 0.1621, 0.1621, 0.2464]], "relaxed_in": "r²SCAN+rVV10", "starting_structure": "a calculated one, made by putting other elements into a structure from the Materials Project or the Crystallography Open Database and relaxing it with the learned potential PET-OMat"}, "ground_state": {"method": "r²SCAN+rVV10", "program": "dft", "energy_above_hull_meV_per_atom": 0, "magnetic_order": "none"}, "run_times": {"this_property": ["r²SCAN+rVV10 single point with electric field gradients (8 atoms, 192 k-points): 49 s on 4 vCPUs (Intel Xeon)."]}}